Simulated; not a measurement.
{"material": "amorphous SiO₂/largely crystalline HfO₂ with an oxide layer of La", "family": "dipole layers between amorphous silica and largely crystalline hafnia", "design": {"dopant": "La", "codopant": null, "share": 50}, "added_cations_1e14_per_cm2": {"La": 7.26}, "method": "Learned potentials made this structure. NEP89 quenched the two films, and PET-MAD relaxed them, and then, with every mass set to 25 u, melted the middle of the stack at 5000 K, held it at 3200 K for 4.5 ps, cooled it to 1400 K in 9 ps and then to 100 K, and relaxed it. r²SCAN at 500 eV (PAW, Γ point, dipole correction) then relaxed it for up to 12 steps, towards 0.12 eV/Å. Atoms tagged 0 stayed where the potentials put them, and those tagged 2 moved as one body. The undoped stacks' and crystalline oxides' values were calculated beforehand in the DFT code, with the same PAW files. A threshold shift is the vacuum step of a blank, which is the same stack with a layer of HfO₂, less this stack's.", "check_against_measurements": "This method missed its check: for six elements, differences between mean shifts were 0.32 V off, where 0.25 was allowed and predicting no change gives 0.44. That supports a large change's direction, and not its size. The other quantities are unchecked.", "limits": "There is no silicon channel, gate metal or fixed charge, and the layer was put at the interface by hand. The potentials have no explicit long-range electrostatics. PET-MAD's energies favour large dipoles more than r²SCAN's do, so it probably exaggerates differences between layers. The slab's free faces can set its gap. The melt's height is fixed by an assumed volume for each oxide, which the added thickness mostly repeats.", "note": "This is one small glass. Its step scatters from glass to glass by 0.6 to 1.2 V, depending on the layer, so only the mean of many is a prediction. A state's shares are as the DFT code divides it among the atoms, and another division would give other shares.", "zero_of_the_shifts": "The blank only adds HfO₂ to HfO₂, which should shift nothing, yet its vacuum step lies 0.26 ± 0.05 V from that of the stack with no layer, for an unknown cause. So the zero of these shifts is unsure by about that much, and those from the blank were mostly more negative than the measured ones.", "threshold_shift_of_all_cells_V": {"mean": -0.573, "standard_error": 0.06, "cells": 127, "mean_from_the_stack_with_no_layer": -0.309}, "r2SCAN": {"vacuum_step_hafnia_less_silica_eV": -1.164, "slab_gap_eV": 3.988, "highest_filled_state_shares": {"Si": 0.01, "O": 0.93, "Hf": 0.04, "La": 0.03}, "lowest_empty_state_shares": {"Si": 0.0, "O": 0.4, "Hf": 0.6, "La": 0.0}, "threshold_shift_V": 0.543, "largest_force_left_eV_per_angstrom": 0.081, "dopants": {"La": {"effective_coordination_number": 5.88, "oxygen_bond_angstrom": 2.454, "share_of_its_oxygens_on_Si": 0.48, "share_of_its_oxygens_on_Hf": 0.7}}, "Si_O_Si_bridges": 40, "oxygens_on_one_Si": 16, "O_O_bonds": 0}, "structure_from_the_learned_potentials": {"cell_angstrom": [10.5, 10.5, 30.0], "elements": "Si O O Si Si O O O O Si O O O Si O Si O Si O O O O Si O Si Si Si Si O O Si O O O Si Si Si Si O O O O Si O O O Si O O O O O O O O Si O O O O O O O O O Si O Si O Si O Si O O O Hf O O Hf O Hf Hf Hf O O Hf Hf O Hf O O O Hf O Hf O O O O O Hf Hf O O Hf O Hf O O O O O O Hf Hf O O Hf O O O O O Hf O Hf O O O Hf O Hf O O O Hf Hf O O Hf O O O O La O O La La La O O O La O O La O O O O O La La", "tags": "01111010111010101101110001110011001101001000010100111111110111100010000121221121212121122221121111212221221111211112212212112222221221121211212111111111111111111111", "positions_angstrom": [[6.169, 8.598, 8.675], [0.612, 2.595, 11.911], [9.359, 2.94, 10.112], [9.896, 9.824, 10.956], [9.349, 5.437, 13.877], [3.147, 6.063, 6.916], [2.647, 5.16, 11.496], [7.966, 6.501, 6.172], [5.265, 8.324, 9.947], [7.476, 0.211, 15.541], [0.307, 5.788, 14.531], [3.481, 0.656, 8.335], [6.77, 4.75, 12.448], [1.668, 5.991, 7.606], [5.534, 8.871, 12.512], [1.436, 3.488, 6.307], [7.037, 3.455, 18.542], [7.898, 2.245, 17.706], [7.749, 8.847, 8.866], [2.086, 3.557, 13.766], [5.044, 1.454, 10.322], [0.953, 7.043, 11.472], [9.06, 3.06, 6.652], [9.16, 4.525, 7.297], [2.323, 1.757, 8.523], [10.194, 3.772, 11.248], [6.208, 5.379, 11.118], [1.561, 5.893, 10.537], [2.502, 4.258, 5.294], [5.231, 5.897, 5.516], [8.364, 7.5, 9.638], [7.325, 6.413, 10.315], [0.892, 1.212, 9.045], [1.892, 6.64, 9.086], [4.758, 7.992, 11.421], [1.231, 2.226, 13.372], [6.396, 6.218, 6.66], [1.635, 8.458, 11.816], [6.425, 4.864, 7.597], [9.197, 1.808, 7.686], [0.978, 9.546, 10.804], [5.918, 7.503, 7.515], [6.14, 3.351, 7.02], [2.119, 2.193, 6.971], [5.834, 2.175, 8.089], [3.05, 2.884, 9.541], [3.899, 4.96, 5.943], [3.214, 8.405, 11.564], [10.445, 3.09, 5.712], [4.702, 3.563, 6.271], [7.562, 1.068, 18.792], [2.028, 0.806, 13.425], [0.462, 4.778, 10.245], [9.549, 4.686, 12.399], [5.032, 6.425, 11.563], [4.398, 2.966, 10.53], [5.425, 4.218, 10.208], [9.625, 10.186, 12.51], [7.493, 2.953, 6.137], [4.021, 3.129, 12.122], [6.62, 0.243, 14.18], [9.095, 8.339, 10.859], [7.539, 1.721, 16.222], [9.209, 6.753, 8.504], [0.376, 6.528, 6.685], [5.028, 0.92, 8.754], [9.268, 0.377, 9.932], [9.854, 1.72, 9.168], [5.696, 10.062, 8.254], [9.309, 6.097, 7.055], [1.32, 4.409, 7.666], [3.198, 4.378, 12.834], [7.335, 10.176, 22.889], [0.106, 1.867, 14.497], [2.081, 2.44, 24.654], [5.585, 3.812, 23.179], [3.629, 1.197, 18.905], [9.138, 8.876, 21.111], [3.837, 6.395, 24.282], [3.936, 3.675, 18.911], [2.085, 3.81, 23.181], [7.506, 7.553, 20.532], [9.084, 9.062, 23.182], [4.174, 6.193, 19.149], [5.588, 5.25, 24.705], [7.216, 2.242, 20.613], [0.398, 7.666, 20.616], [7.333, 7.65, 22.697], [0.337, 6.397, 24.282], [0.332, 7.649, 22.697], [9.085, 7.691, 24.655], [0.155, 8.644, 18.925], [3.666, 7.766, 20.385], [5.587, 0.0, 24.704], [3.797, 2.382, 17.188], [5.594, 8.4, 20.836], [6.266, 6.198, 16.712], [8.976, 1.22, 20.883], [2.082, 7.69, 24.657], [2.06, 8.869, 21.109], [2.084, 9.061, 23.183], [7.337, 6.396, 24.281], [3.83, 7.649, 22.698], [8.88, 9.965, 14.992], [0.335, 1.147, 24.279], [0.335, 10.174, 22.891], [9.269, 10.293, 19.453], [9.324, 6.399, 20.407], [0.634, 0.898, 19.637], [4.494, 0.717, 16.421], [0.331, 2.398, 22.695], [2.165, 3.29, 20.975], [2.054, 5.392, 17.171], [0.199, 2.556, 20.575], [8.908, 4.899, 19.061], [9.085, 10.5, 24.705], [3.828, 2.398, 22.696], [5.599, 5.12, 18.15], [0.337, 4.926, 22.892], [2.086, 10.499, 24.706], [1.912, 2.254, 16.823], [5.582, 2.441, 24.65], [9.469, 5.885, 17.495], [2.332, 4.956, 19.055], [2.088, 5.248, 24.706], [3.835, 1.147, 24.28], [9.082, 2.441, 24.651], [3.835, 4.925, 22.891], [5.583, 7.691, 24.653], [9.085, 3.812, 23.179], [5.617, 3.57, 21.06], [7.336, 1.148, 24.278], [3.834, 10.174, 22.892], [7.741, 8.796, 18.998], [3.525, 8.877, 18.776], [5.584, 9.062, 23.181], [4.05, 2.347, 20.547], [7.33, 2.401, 22.694], [8.918, 3.691, 20.926], [0.332, 10.247, 14.32], [9.086, 5.25, 24.705], [3.843, 8.5, 15.214], [7.336, 4.927, 22.889], [5.054, 3.834, 16.537], [6.284, 4.956, 14.741], [8.391, 6.777, 13.881], [9.312, 2.97, 17.869], [0.25, 3.932, 16.216], [7.734, 8.804, 13.083], [2.343, 6.966, 15.218], [9.637, 10.473, 17.541], [3.884, 5.344, 13.906], [8.65, 4.376, 14.892], [1.69, 10.324, 17.868], [1.959, 6.408, 20.375], [5.628, 1.023, 20.589], [9.051, 8.217, 16.927], [0.445, 4.188, 19.28], [1.339, 8.704, 13.373], [6.95, 9.57, 16.548], [0.888, 9.148, 15.887], [7.052, 5.9, 19.452], [4.265, 10.302, 14.189], [5.511, 9.996, 18.418]]}, "structure_after_r2SCAN": {"cell_angstrom": [10.5, 10.5, 30.0], "elements": "Si O O Si Si O O O O Si O O O Si O Si O Si O O O O Si O Si Si Si Si O O Si O O O Si Si Si Si O O O O Si O O O Si O O O O O O O O Si O O O O O O O O O Si O Si O Si O Si O O O Hf O O Hf O Hf Hf Hf O O Hf Hf O Hf O O O Hf O Hf O O O O O Hf Hf O O Hf O Hf O O O O O O Hf Hf O O Hf O O O O O Hf O Hf O O O Hf O Hf O O O Hf Hf O O Hf O O O O La O O La La La O O O La O O La O O O O O La La", "tags": "01111010111010101101110001110011001101001000010100111111110111100010000121221121212121122221121111212221221111211112212212112222221221121211212111111111111111111111", "positions_angstrom": [[6.169, 8.598, 8.675], [0.611, 2.577, 11.86], [9.335, 2.937, 10.097], [9.921, 9.81, 10.915], [9.359, 5.417, 13.848], [3.147, 6.063, 6.916], [2.638, 5.155, 11.479], [7.966, 6.501, 6.172], [5.269, 8.307, 9.936], [7.493, 0.169, 15.454], [0.312, 5.756, 14.506], [3.481, 0.656, 8.335], [6.802, 4.716, 12.396], [1.668, 5.991, 7.606], [5.53, 8.794, 12.498], [1.436, 3.488, 6.307], [7.047, 3.39, 18.461], [7.909, 2.181, 17.631], [7.749, 8.847, 8.866], [2.078, 3.544, 13.719], [5.048, 1.448, 10.318], [0.927, 7.024, 11.46], [9.06, 3.06, 6.652], [9.16, 4.525, 7.297], [2.323, 1.757, 8.523], [10.188, 3.764, 11.222], [6.222, 5.346, 11.079], [1.546, 5.879, 10.525], [2.502, 4.258, 5.294], [5.231, 5.897, 5.516], [8.36, 7.497, 9.631], [7.326, 6.406, 10.294], [0.892, 1.212, 9.045], [1.892, 6.64, 9.086], [4.756, 7.932, 11.397], [1.241, 2.207, 13.315], [6.396, 6.218, 6.66], [1.641, 8.431, 11.772], [6.425, 4.864, 7.597], [9.197, 1.808, 7.686], [0.997, 9.514, 10.742], [5.918, 7.503, 7.515], [6.14, 3.351, 7.02], [2.119, 2.193, 6.971], [5.834, 2.175, 8.089], [3.057, 2.888, 9.525], [3.899, 4.96, 5.943], [3.211, 8.334, 11.501], [10.445, 3.09, 5.712], [4.702, 3.563, 6.271], [7.555, 1.002, 18.704], [2.054, 0.8, 13.359], [0.461, 4.758, 10.208], [9.565, 4.701, 12.362], [5.027, 6.366, 11.518], [4.408, 2.964, 10.507], [5.438, 4.196, 10.159], [9.666, 10.172, 12.468], [7.493, 2.953, 6.137], [4.034, 3.134, 12.094], [6.637, 0.217, 14.093], [9.114, 8.328, 10.833], [7.566, 1.674, 16.138], [9.209, 6.753, 8.504], [0.376, 6.528, 6.685], [5.028, 0.92, 8.754], [9.272, 0.365, 9.909], [9.854, 1.72, 9.168], [5.696, 10.062, 8.254], [9.309, 6.097, 7.055], [1.32, 4.409, 7.666], [3.193, 4.367, 12.802], [7.346, 10.124, 22.787], [0.117, 1.848, 14.436], [2.092, 2.388, 24.552], [5.596, 3.76, 23.077], [3.676, 1.121, 18.806], [9.154, 8.833, 21.01], [3.848, 6.343, 24.18], [3.958, 3.6, 18.817], [2.096, 3.758, 23.079], [7.523, 7.496, 20.429], [9.095, 9.01, 23.08], [4.189, 6.105, 19.101], [5.598, 5.198, 24.603], [7.225, 2.19, 20.52], [0.412, 7.621, 20.516], [7.344, 7.598, 22.595], [0.348, 6.345, 24.18], [0.343, 7.597, 22.595], [9.096, 7.64, 24.553], [0.163, 8.581, 18.816], [3.675, 7.693, 20.291], [5.597, -0.052, 24.602], [3.824, 2.31, 17.102], [5.609, 8.342, 20.714], [6.248, 6.16, 16.672], [8.986, 1.175, 20.782], [2.093, 7.638, 24.555], [2.07, 8.822, 21.004], [2.095, 9.009, 23.081], [7.347, 6.345, 24.179], [3.84, 7.597, 22.596], [8.896, 9.927, 14.91], [0.346, 1.096, 24.177], [0.346, 10.123, 22.789], [9.286, 10.245, 19.351], [9.341, 6.349, 20.316], [0.653, 0.834, 19.566], [4.514, 0.65, 16.323], [0.342, 2.346, 22.593], [2.181, 3.241, 20.87], [2.077, 5.313, 17.116], [0.203, 2.503, 20.47], [8.917, 4.849, 18.99], [9.096, 10.448, 24.603], [3.839, 2.346, 22.594], [5.614, 5.048, 18.091], [0.347, 4.874, 22.79], [2.096, 10.447, 24.604], [1.946, 2.175, 16.721], [5.593, 2.39, 24.548], [9.453, 5.827, 17.421], [2.355, 4.882, 18.995], [2.098, 5.197, 24.604], [3.846, 1.096, 24.178], [9.093, 2.39, 24.549], [3.846, 4.873, 22.789], [5.593, 7.639, 24.551], [9.096, 3.76, 23.077], [5.62, 3.521, 20.953], [7.346, 1.096, 24.176], [3.845, 10.122, 22.79], [7.77, 8.718, 18.889], [3.536, 8.783, 18.678], [5.595, 9.01, 23.078], [4.068, 2.281, 20.455], [7.341, 2.349, 22.592], [8.928, 3.642, 20.844], [0.35, 10.233, 14.268], [9.097, 5.198, 24.603], [3.879, 8.426, 15.109], [7.347, 4.875, 22.787], [5.107, 3.75, 16.464], [6.295, 4.917, 14.699], [8.413, 6.766, 13.876], [9.326, 2.893, 17.83], [0.262, 3.866, 16.166], [7.749, 8.77, 13.02], [2.344, 6.942, 15.193], [9.657, 10.448, 17.45], [3.89, 5.316, 13.878], [8.652, 4.337, 14.833], [1.72, 10.246, 17.804], [1.958, 6.356, 20.278], [5.647, 0.968, 20.528], [9.064, 8.146, 16.816], [0.459, 4.138, 19.189], [1.376, 8.713, 13.322], [6.968, 9.522, 16.451], [0.903, 9.097, 15.817], [7.056, 5.831, 19.387], [4.274, 10.255, 14.115], [5.535, 9.914, 18.338]]}, "run_times": ["melt and quench of 2 cells with the learned potential PET-MAD, 64 runs (164 atoms): 2,375 to 5,383 s each on 4 vCPUs (AMD EPYC, Intel Xeon).", "r²SCAN relaxation, 128 runs (164 atoms): 133 to 978 s each on 16 vCPUs (AMD EPYC, Intel Xeon).", "HSE06 single point, 4 runs (164 atoms): 462 to 799 s each on 16 vCPUs (AMD EPYC, Intel Xeon)."]}